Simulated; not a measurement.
{"formula": "Li2Be2S3", "space_group": "C2/c", "property": "electric field gradients and quadrupole couplings", "method": {"name": "r²SCAN", "program": "dft", "known_error": "In our tests on 74 crystals, 83 quadrupole couplings of various elements lay typically 10% from the measured ones, and within 25% four times in five, though small ones can be far off."}, "notes": ["The gradients are for atoms at rest. Vzz is the tensor's principal value of largest size. A coupling is the size of eQVzz/h, for the isotope's tabulated quadrupole moment Q (Stone, IAEA, INDC(NDS)-0833, 2021). A site's number counts its element's sites in the structure's order.", "The remaining notes are on the crystal's structure and ground state.", "The gap in r²SCAN is typically 20 to 30% too narrow, by our tests."], "caution": "Some of these results are doubtful; see the notes after them.", "structure": {"cell": {"a": 13.329, "b": 11.431, "c": 6.094, "beta": 116.98}, "sites": [["Li", "4e", 0, 0.0707, 0.25], ["Li", "4e", 0, 0.779, 0.25], ["Li", "8f", 0.0984, 0.4166, 0.6527], ["Be", "8f", 0.1862, 0.2363, 0.266], ["Be", "8f", 0.2112, 0.079, 0.7926], ["S", "8f", 0.1164, 0.3853, 0.0589], ["S", "8f", 0.1375, 0.222, 0.5512], ["S", "8f", 0.1506, 0.076, 0.0657]], "relaxed_in": "r²SCAN", "starting_structure": "a calculated one from the Alexandria database"}, "values": {"sites": {"Li1": {"Vzz_1e21_V_per_m2": 0.04, "asymmetry": 0.38, "Vzz_axis": "towards a neighbouring S", "isotope": "7Li", "quadrupole_coupling_size_MHz": 0.038, "highest_NQR_line_MHz": 0.02}, "Li2": {"Vzz_1e21_V_per_m2": 0.02, "asymmetry": 0.72, "Vzz_axis": "towards a neighbouring S", "isotope": "7Li", "quadrupole_coupling_size_MHz": 0.02, "highest_NQR_line_MHz": 0.011}, "Li3": {"Vzz_1e21_V_per_m2": 0.102, "asymmetry": 0.91, "Vzz_axis": "at 78° to its shortest bond (to S)", "isotope": "7Li", "quadrupole_coupling_size_MHz": 0.099, "highest_NQR_line_MHz": 0.056}, "Be1": {"Vzz_1e21_V_per_m2": -0.155, "asymmetry": 0.42, "isotope": "9Be", "quadrupole_coupling_size_MHz": 0.198, "highest_NQR_line_MHz": 0.102}, "Be2": {"Vzz_1e21_V_per_m2": -0.127, "asymmetry": 0.69, "isotope": "9Be", "quadrupole_coupling_size_MHz": 0.162, "highest_NQR_line_MHz": 0.087}, "S1": {"Vzz_1e21_V_per_m2": -4.78, "asymmetry": 0.1, "isotope": "33S", "quadrupole_coupling_size_MHz": 8.03, "highest_NQR_line_MHz": 4.02}, "S2": {"Vzz_1e21_V_per_m2": -3.35, "asymmetry": 0.77, "isotope": "33S", "quadrupole_coupling_size_MHz": 5.63, "highest_NQR_line_MHz": 3.08}, "S3": {"Vzz_1e21_V_per_m2": -3.54, "asymmetry": 0.04, "isotope": "33S", "quadrupole_coupling_size_MHz": 5.93, "highest_NQR_line_MHz": 2.97}}}, "ground_state": {"method": "r²SCAN", "program": "dft", "energy_above_hull_meV_per_atom": 52, "magnetic_order": "none"}, "notes_on_the_results": {"notes": ["Where the asymmetry is near 1, Vzz's sign and axis say little."]}, "run_times": {"this_property": ["r²SCAN single point with electric field gradients (28 atoms, 96 k-points): 15 s on 16 vCPUs (Intel Xeon)."]}}